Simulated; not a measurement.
{"formula": "Cs2Ga2As2O7", "space_group": "Imm2", "property": "refractive index and optical absorption", "method": {"name": "r²SCAN by independent particles, moved to HSE06's gap, without excitons, local fields, phonons or spin–orbit coupling", "program": "dft", "known_error": "In our tests on 54 crystals with direct gaps over 1.2 eV, it missed the refractive index measured below the gap by 3% on average, while Abbe numbers were about a quarter too high, and absorption near the edge was often only half the measured."}, "notes": ["Coordinates of k are in the reciprocal axes of the conventional cell.", "The remaining notes are on the crystal's structure and ground state.", "The gap in r²SCAN is typically 20 to 30% too narrow, by our tests."], "structure": {"cell": {"a": 5.556, "b": 10.225, "c": 8.997}, "sites": [["Cs", "2a", 0, 0, 0], ["Cs", "2b", 0, 0.5, 0.152], ["Ga", "4d", 0, 0.1623, 0.4062], ["As", "4d", 0, 0.2917, 0.7297], ["O", "2a", 0, 0, 0.3278], ["O", "4d", 0, 0.1538, 0.6112], ["O", "8e", 0.2387, 0.2385, 0.846]], "relaxed_in": "r²SCAN", "starting_structure": "a calculated one, made by putting other elements into a structure from the Materials Project or the Crystallography Open Database and relaxing it with the learned potential PET-OMat"}, "values": {"refractive_index_at_long_wavelengths": 1.72, "electronic_permittivity": 2.95, "refractive_index_at_589_nm": 1.75, "refractive_index_at_589_nm_by_polarisation": {"along a": 1.76, "along b": 1.72, "along c": 1.76}, "birefringence_at_long_wavelengths": 0.037, "birefringence_at_589_nm": 0.041, "abbe_number": 36, "onset_of_direct_absorption_at_1_per_μm_eV": 5.13, "onset_above_band_gap_eV": 0.22, "onset_of_direct_absorption_at_10_per_μm_eV": 5.48, "direct_absorption_at_589_nm_per_μm": 0, "efficiency_of_an_ideal_solar_cell_0.5_μm_thick_by_direct_absorption_percent": 0.0}, "ground_state": {"method": "r²SCAN", "program": "dft", "energy_above_hull_meV_per_atom": 0, "magnetic_order": "none"}, "notes_on_the_results": {"notes": ["Every transition is moved up by 0.82 eV, which makes the least direct gap 4.99 eV, as in HSE06. The band gap in HSE06 is 4.91 eV, and without phonons nothing is absorbed between the two.", "The transition across r²SCAN's least direct gap, at a point near k = (0, 0, 0.74), is weak: its Kane energy 2|p|²/m is 0.20 eV, as a mean over polarisations (0.00 along a, 0.59 along b and 0.00 along c). The first transition at that point whose mean Kane energy is 1 eV or more lies 0.48 eV higher.", "Some polarisation reaches 1 per μm at 5.01 eV, and at 5.41 eV all of them do, a spread of 0.40 eV. By axis, it is first reached at 5.41 eV along a, 5.01 eV along b and 5.31 eV along c.", "Up to 12 eV, the mean ε₂, smoothed by 0.1 eV, has peaks of 2.4 at 5.8 eV, 2.5 at 7.2 eV and 2.4 at 10.8 eV.", "The onsets share the error of HSE06's gap. In our tests on crystals other than halides to which it gave 4 to 6 eV, HSE06 missed 14 measured band gaps by 0.4 eV on average, nearly always too narrow, and 28 edges of absorption by as much, either way."]}, "run_times": {"this_property": ["HSE06 single point with band energies (13 atoms, 32 k-points, bands at 2 k-points): 34 s on 16 vCPUs (Intel Xeon).", "r²SCAN single point with independent-particle optics (13 atoms, 75 k-points, 108 bands, k·p interpolation between the k-points): 66 s on 4 vCPUs (Intel Xeon).", "r²SCAN single point with independent-particle optics (13 atoms, 75 k-points, 1 k-point for the optics, 27 empty bands): 37 s on 4 vCPUs (Intel Xeon).", "Together these used 16 vCPU-minutes."]}}